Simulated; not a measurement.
{"formula": "Ca2Pd3PtSb4", "space_group": "P-4m2", "property": "Bader charges", "method": {"name": "r²SCAN, with Bader's analysis of the density", "program": "our DFT code", "known_error": "In our tests on over 100 crystals, our DFT code's and VASP's mean charges of an element differed by 0.01 e in the median, and by about 0.3 e at most, in perchlorates, where our DFT code's match a calculation with all the electrons."}, "notes": ["Sites are numbered by element in the order of the structure's list, and are given only where an element's atoms differ by 0.05 e or more.", "A Bader charge is not an oxidation state: in a salt it's usually smaller, and in an alloy it also counts how the atoms share the space.", "Our own script averages the atoms' charges, and gives any maximum of the density on a bond between two like atoms of a non-metal or metalloid to those atoms.", "Electrons between the atoms, as in an electride, count as an atom's unless the density has a maximum there.", "The values leave out spin–orbit coupling."], "values": {"mean_charges_e": {"Ca": 1.47, "Pd": -0.71, "Pt": -1.02, "Sb": 0.05}, "charges_of_unlike_sites_e": {"Pd1": -0.55, "Pd2": -0.79}, "mean_basin_volumes_Å3": {"Ca": 15.2, "Pd": 22.8, "Pt": 25.2, "Sb": 25.6}}, "structure": {"cell": {"a": 4.574, "c": 10.819}, "sites": [["Ca", "2g", 0, 0.5, 0.2326], ["Pd", "1a", 0, 0, 0], ["Pd", "2g", 0, 0.5, 0.6325], ["Pt", "1b", 0.5, 0.5, 0], ["Sb", "1c", 0.5, 0.5, 0.5], ["Sb", "1d", 0, 0, 0.5], ["Sb", "2g", 0, 0.5, 0.8711]], "relaxed_in": "r²SCAN", "starting_structure": "a calculated one from the Alexandria database"}, "ground_state": {"method": "r²SCAN", "program": "our DFT code", "energy_above_hull_meV_per_atom": 68, "magnetic_order": "none"}, "run_times": {"this_property": ["Our DFT code, r²SCAN single point with Bader charges (10 atoms, 384 k-points): 51 s on 4 vCPUs (AMD EPYC)."]}}